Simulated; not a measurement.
{"formula": "CrSbSe", "space_group": "P2_1/c", "property": "orbital make-up of the electronic states", "method": {"name": "r²SCAN, with Löwdin's projections of the states", "program": "our DFT code", "known_error": "In our tests on 61 crystals, our DFT code and VASP agreed within 0.05 eV on a centre and 1 point on a share nine times in ten, but another choice of orbitals often changes a share by 10 to 60% of itself, and typically moves a centre by 0.1 eV, or by 0.3 for an early metal's d and 0.7 for a metal's p."}, "notes": ["Our DFT code projects the states on free atoms' orbitals, made orthogonal by Löwdin's method, and our own script averages over energy, so counts and shares are approximate.", "A shell's centre is the mean energy of the middle 80% of its filled states, over all its element's atoms, and its marks are the means around their 10% and 90% points. Its count includes its share of the bonds, so a formally empty shell has one too.", "Energies are from the valence-band top, and states are counted down to −17 eV. A shell may have gaps between its marks, so its centre is a mean and needn't be a level. Weight in a distant band can pull a mark far out, and the centre too.", "The shares of the highest filled and the lowest empty state are means over any states that are degenerate with them. Those within 0.3 eV can differ, since a flatter band nearby can outweigh that state.", "The rest of the states lies in shells that aren't named, such as most elements' outer s, or in no orbital, as between the atoms. Most metals' empty p shells aren't projected on, so their neighbours' counts and shares take in part of that weight.", "These states are calculated without spin–orbit coupling, which would split Sb 5p and Se 4p.", "The remaining notes are on the crystal's structure and ground state.", "r²SCAN can choose the wrong magnetic order, or give one to a crystal that really has none."], "caution": "The crystal's structure or ground state is in some doubt; see the notes after the results.", "values": {"filled_shells": {"Cr 3d": {"electrons_per_atom": 4.8, "centre_eV": -2.34, "lower_mark_eV": -4.6, "upper_mark_eV": -1.3}, "Sb 5s": {"electrons_per_atom": 1.7, "centre_eV": -9.27, "lower_mark_eV": -10.8, "upper_mark_eV": -5.4}, "Sb 5p": {"electrons_per_atom": 3.3, "centre_eV": -2.84, "lower_mark_eV": -6.3, "upper_mark_eV": -0.9}, "Se 4p": {"electrons_per_atom": 4.6, "centre_eV": -3.88, "lower_mark_eV": -5.9, "upper_mark_eV": -1.7}}, "shares_within_0.3_eV_of_the_valence_band_top_percent": {"Sb 5p": 48, "Se 4p": 32, "Cr 3d": 14, "Sb 5s": 1, "the rest": 5}, "shares_within_0.3_eV_of_the_conduction_band_bottom_percent": {"Cr 3d": 51, "Sb 5p": 26, "Se 4p": 10, "Sb 5s": 3, "the rest": 9}, "shares_of_the_highest_filled_state_percent": {"Sb 5p": 49, "Se 4p": 35, "Cr 3d": 10, "the rest": 5}, "shares_of_the_lowest_empty_state_percent": {"Cr 3d": 46, "Sb 5p": 32, "Se 4p": 10, "Sb 5s": 2, "the rest": 10}}, "structure": {"cell": {"a": 6.656, "b": 6.432, "c": 6.551, "beta": 105.65}, "sites": [["Cr", "4e", 0.2275, 0.0107, 0.2389], ["Sb", "4e", 0.3577, 0.6263, 0.1513], ["Se", "4e", 0.1479, 0.1233, 0.8486]], "relaxed_in": "r²SCAN", "starting_structure": "a calculated one from the Alexandria database"}, "ground_state": {"method": "r²SCAN", "program": "our DFT code", "energy_above_hull_meV_per_atom": 94, "magnetic_order": "antiferromagnetic"}, "notes_on_the_results": {"notes": ["The remaining notes are on the crystal's structure and ground state.", "The ground state's band edges weren't searched for again with spin–orbit coupling, so its gap with that may be too wide.", "Without a U, the gap in r²SCAN of a compound with moments on an open d shell can be several times too narrow."]}, "run_times": {"this_property": ["Our DFT code, r²SCAN single point with density of states (24 atoms, 75 k-points, 405-point k-mesh for the density of states, spin-polarised): 2.8 min on 16 vCPUs (Intel Xeon)."]}}